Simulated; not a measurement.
{"formula": "RuSb2", "space_group": "Pnnm", "property": "the gap and the moments in HISS, a hybrid with two range separations", "method": {"name": "a middle-range hybrid, starting from the crystal as relaxed in r²SCAN", "program": "dft", "run_in": "HISS", "in_general": "HISS has exact exchange only at middle range (Lucero et al., 2012). Spin–orbit coupling and zero-point motion are left out. Allowing for those, in our tests it usually beat HSE06 in main-group semiconductors above 1.5 eV (tetrahedral ones mostly within 0.3), copper and silver halides, and wide-gap ionic crystals, though there it stays too narrow. Narrower gaps were too wide, and transition-metal oxides' by up to 3 eV. The DFT code gives the levels and the moments, and our own scripts find the band edges among them.", "caveats": ["The authors of HISS fitted its three parameters partly to the band gaps of a small set of solids, and this crystal may have been among them."]}, "notes": ["The DFT code calculated the crystal as relaxed in r²SCAN, with no atom moved, in HISS, which has exact exchange only at middle range, on PBE: at most 36%, where two electrons are 0.8 Å apart, and none where they meet or are far apart."], "structure": {"cell": {"a": 5.979, "b": 6.714, "c": 3.214}, "sites": [["Ru", "2a", 0, 0, 0], ["Sb", "4g", 0.1825, 0.3588, 0]], "relaxed_in": "r²SCAN", "starting_structure": "a measured one from the Crystallography Open Database"}, "values": {"band_gap_by_HISS_in_eV": 0.76, "excess_of_the_least_direct_gap_over_the_band_gap_by_HISS_in_eV": 0.37}, "notes_on_the_results": {"notes": ["Band gap (HISS): 0.76 eV, indirect, from the zone-boundary point k = (0.5, 0.5, 0.5) to a point near k = (0, 0, 0.28). The least direct gap is 1.12 eV, at a point near k = (0, 0.29, 0.26). r²SCAN's own gap is 0.15 eV, and its least direct gap is 0.60 eV. Here k is in the reciprocal axes of the conventional cell."]}, "run_times": {"this_calculation": ["HISS single point with band energies, 3 runs (6 atoms, 108 k-points): from 79 s (bands at 9 k-points) to 88 s (bands at 10 k-points) on 16 vCPUs (AMD EPYC), summing to 4.1 min."]}}